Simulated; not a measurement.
{"series": "Reduction of W(V) with 2 × L, at a net charge of 0, to W(IV), with a proton for each electron", "what_changes": "the ligand L", "about": "These values are gathered from the members' own records, and the series may have further members that aren't given here. A pair of members is compared in the methods that have both. The methods disagree on it if two put it in opposite orders, each by more than any stated margin, and it's otherwise too close to tell if one is within that margin. Signs are counted likewise. A percentage is null where the mean size is within the margin. Agreement between methods doesn't show that they're right.", "quantities": [{"quantity": "standard potential against the hydrogen electrode, in V, with 12 outer waters", "methods_and_checks": ["Single points in def2-TZVPD and SMD water, with any CCSD(T) in a local approximation (DLPNO) and near its basis limit, on B3LYP-D4's structures and vibrations of the lowest forms that a learned potential proposed, at 25 °C. Any CCSD(T) has ωB97M-V's outer waters. All methods share their arrangements, which scatter by about 6 kJ/mol a solute, so small differences between members may be chance. Against 76 potentials that were measured, or follow from measured constants, ωB97M-V's values with 12 outer waters were 0.20 V off on average (34% of their mean size), with a mean error of +0.12. The other methods' average misses were: PBE0-D3(BJ) 0.19, r²SCAN-D4 0.31, CCSD(T) 0.08 (on 12). Between like-charged cases that differ only in the ion or the ligand, the 104 changes were off by 35% of their measured mean size, and 96% of the 83 of 0.2 V or more had the right sign. Within one oxidation state, the 46 changes were off by 14% of their measured mean size, and 100% of the 35 of 0.2 V or more had the right sign. The check of ωB97M-V, whose marks were 0.3 V, 50% and 85%, was passed."], "members": [{"member": "chloride", "note": "[WOCl₂(OH)(H₂O)₂] + H⁺ + e⁻ ⇌ [WCl₂(OH)₂(H₂O)₂].", "ωB97M-V": -0.46, "PBE0-D3(BJ)": -0.57, "r²SCAN-D4": -0.76}, {"member": "fluoride", "note": "[WOF₂(OH)(H₂O)₂] + H⁺ + e⁻ ⇌ [WF₂(OH)₂(H₂O)₂].", "ωB97M-V": -0.77, "PBE0-D3(BJ)": -0.77, "r²SCAN-D4": -1.02}], "agreement": {"margin": 0.05, "all methods": {"on_each_member's_sign": {"agree": 2, "disagree": 0}, "on_each_pair's_order": {"agree": 1, "disagree": 0}}, "PBE0-D3(BJ) against ωB97M-V": {"on_each_member's_sign": {"agree": 2, "disagree": 0}, "on_each_pair's_order": {"agree": 1, "disagree": 0}, "mean_difference": -0.055, "mean_absolute_difference_as_percent_of_the_mean_size": 8.9, "mean_absolute_difference_in_changes_between_members_as_percent_of_their_mean_size": 35.5}, "r²SCAN-D4 against ωB97M-V": {"on_each_member's_sign": {"agree": 2, "disagree": 0}, "on_each_pair's_order": {"agree": 1, "disagree": 0}, "mean_difference": -0.275, "mean_absolute_difference_as_percent_of_the_mean_size": 44.7, "mean_absolute_difference_in_changes_between_members_as_percent_of_their_mean_size": 16.1}}}, {"quantity": "standard potential against the hydrogen electrode, in V, with no outer waters", "methods_and_checks": ["Single points in def2-TZVPD and SMD water, with any CCSD(T) in a local approximation (DLPNO) and near its basis limit, on B3LYP-D4's structures and vibrations of the lowest forms that a learned potential proposed, at 25 °C. Each species' form was chosen by ωB97M-V, allowing for outer waters, and so needn't be its lowest without them, or in another method. Against 76 potentials that were measured, or follow from measured constants, ωB97M-V's values with no outer waters were 0.47 V off on average (83% of their mean size), with a mean error of +0.43. The other methods' average misses were: PBE0-D3(BJ) 0.36, r²SCAN-D4 0.27, LC-ωPBE-D3(BJ) 0.44, CCSD(T) 0.29 (on 12). Between like-charged cases that differ only in the ion or the ligand, the 104 changes were off by 29% of their measured mean size, and 99% of the 83 of 0.2 V or more had the right sign. Within one oxidation state, the 46 changes were off by 18% of their measured mean size, and 100% of the 35 of 0.2 V or more had the right sign. The check of ωB97M-V, whose marks were 0.3 V, 50% and 85%, was missed."], "members": [{"member": "chloride", "note": "[WOCl₂(OH)(H₂O)₂] + H⁺ + e⁻ ⇌ [WCl₂(OH)₂(H₂O)₂].", "ωB97M-V": -0.46, "PBE0-D3(BJ)": -0.51, "r²SCAN-D4": -0.72, "LC-ωPBE-D3(BJ)": -0.39}, {"member": "fluoride", "note": "[WOF₂(OH)(H₂O)₂] + H⁺ + e⁻ ⇌ [WF₂(OH)₂(H₂O)₂].", "ωB97M-V": -0.72, "PBE0-D3(BJ)": -0.78, "r²SCAN-D4": -1.0, "LC-ωPBE-D3(BJ)": -0.66}], "agreement": {"margin": 0.05, "all methods": {"on_each_member's_sign": {"agree": 2, "disagree": 0}, "on_each_pair's_order": {"agree": 1, "disagree": 0}}, "PBE0-D3(BJ) against ωB97M-V": {"on_each_member's_sign": {"agree": 2, "disagree": 0}, "on_each_pair's_order": {"agree": 1, "disagree": 0}, "mean_difference": -0.055, "mean_absolute_difference_as_percent_of_the_mean_size": 9.3, "mean_absolute_difference_in_changes_between_members_as_percent_of_their_mean_size": 3.8}, "r²SCAN-D4 against ωB97M-V": {"on_each_member's_sign": {"agree": 2, "disagree": 0}, "on_each_pair's_order": {"agree": 1, "disagree": 0}, "mean_difference": -0.27, "mean_absolute_difference_as_percent_of_the_mean_size": 45.8, "mean_absolute_difference_in_changes_between_members_as_percent_of_their_mean_size": 7.7}, "LC-ωPBE-D3(BJ) against ωB97M-V": {"on_each_member's_sign": {"agree": 2, "disagree": 0}, "on_each_pair's_order": {"agree": 1, "disagree": 0}, "mean_difference": 0.065, "mean_absolute_difference_as_percent_of_the_mean_size": 11.0, "mean_absolute_difference_in_changes_between_members_as_percent_of_their_mean_size": 3.8}}}]}